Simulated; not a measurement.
{"formula": "LaRuIn", "space_group": "Pnma", "property": "plasma frequency and Fermi velocity", "method": {"name": "r²SCAN", "program": "The DFT code and BoltzTraP2 26.3.1", "known_error": "In our tests on 28 metals, its plasma frequencies missed the measured ones by 13% in the median and were mostly too high, most of all in the magnets Fe and FeSn, at 1.7 and 2.6 times the measured."}, "notes": ["BoltzTraP2 interpolated the bands from 340 irreducible k-points. The sums over the Fermi surface are at 300 K, without spin–orbit coupling. The plasma frequency is Drude's, unscreened. All electrons are taken to have one mean free path λ, which isn't calculated. Correlations that make electrons heavier are left out."], "values": {"plasma_frequency_eV": 2.87, "rms_fermi_velocity_1e5_m_per_s": 3.87, "resistivity_times_mean_free_path_1e-16_ohm_m2": 24.6, "lowest_plasma_frequency_eV": 2.29, "highest_plasma_frequency_eV": 3.13, "resistivity_times_mean_free_path_along_best_axis_1e-16_ohm_m2": 19.4, "resistivity_times_mean_free_path_along_worst_axis_1e-16_ohm_m2": 36.8}, "structure": {"cell": {"a": 7.457, "b": 4.067, "c": 9.067}, "sites": [["La", "4c", 0.0177, 0.25, 0.187], ["Ru", "4c", 0.267, 0.25, 0.8472], ["In", "4c", 0.1476, 0.25, 0.5507]], "relaxed_in": "r²SCAN", "starting_structure": "a calculated one from the Alexandria database"}, "ground_state": {"method": "r²SCAN", "program": "dft", "energy_above_hull_meV_per_atom": 70, "magnetic_order": "none"}, "notes_on_the_results": {"notes": ["The plasma frequency is 3.13 eV along b, 3.12 along a and 2.29 along c, with a root mean square of 2.87. On their own k-mesh, these sums have 0.48 states per eV and atom at the Fermi level.", "The resistivity times λ is 19.4 × 10⁻¹⁶ Ω m² along b, 23.2 along a and 36.8 along c, with a harmonic mean of 24.6."]}, "run_times": {"this_property": ["r²SCAN single point with band energies, 5 runs (12 atoms, 168 k-points): from 20 s (bands at 60 k-points) to 36 s (bands at 147 k-points) on 16 vCPUs (Intel Xeon), summing to 2.6 min.", "BoltzTraP2, band interpolation and Boltzmann transport, 3 runs (12 atoms, 8 bands): from 3 s (60 irreducible k-points) to 4 s (340 irreducible k-points) on 4 vCPUs (Intel Xeon), summing to 10 s.", "Together these used 43 vCPU-minutes."]}}